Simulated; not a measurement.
{"material": "amorphous Si₀.₈Mg₀.₂O₁.₈ on SiGe", "family": "amorphous insulators on silicon, germanium and other cubic channels", "design": {"channel": "SiGe", "host": "Si", "guest": "Mg", "share": 0.2, "nitrogen": 0}, "what": "one cell of amorphous Si₀.₈Mg₀.₂O₁.₈", "formula": "Mg8O72Si32", "method": "Quenched from the melt with the learned potential PET-MAD, which also gave the vibrations, and relaxed with its cell in r²SCAN (our DFT code). The gap with vibrations is from one snapshot, so its difference from the gap at rest is noisy. A gap is at Γ. It passes over one filled level for every 20 anions, and up to as many empty ones that are spread over fewer than ten atoms. The optical permittivity is from r²SCAN in VASP.", "check_against_measurements": {"summary": "This method failed its check, against internal photoemission from one group on 12 channels and photoemission from seven groups on silicon. Between channels, a change in the insulator's conduction edge over the channel's valence edge was 0.68 eV off (root mean square), where 0.5 was allowed and predicting no change gives 0.70. A change of insulator was 0.69 eV off for electrons, against 0.64, and 0.87 for holes, against 0.92. Without silica, both were about twice as far off as predicting no change. Against internal photoemission, the conduction edges of insulators other than silica lay 0.5 eV too low on silicon, on average, and 0.5 eV too high on germanium. Barriers for holes were 0.7 eV too high on average, and Al₂O₃'s and HfO₂'s on silicon 0.9 to 2.3 eV too high. Nine of the alloy channels weren't compared, SiGe among them. The channel's gap, which the barrier for electrons subtracts, is unchecked, as are the density, the permittivity and the bonds.", "properties": {}}, "caveats": ["By our own rule, a cell is partly crystallised if its cations' strongest Bragg peak is over half a perfect crystal's. Glassy ones have 0.15 to 0.4 of it, and some lie between.", "The hybrid's gaps of these glasses can miss those of real films by about 2 eV either way. Silica's is 9.9 eV against a measured 8.9 (Afanas'ev and Stesmans, 2000)."], "quench_ps": 13.8, "partly_crystallised": false, "density_g_cm3": 2.093, "optical_permittivity_zz": 2.063, "gap_ev": {"r2scan": 5.092, "hse06": 6.123, "dielectric_dependent_pbe0": 9.221, "dielectric_dependent_pbe0_with_vibrations": 8.743}, "cations": {"Mg": {"anions_around": 4.375, "median_bond_angstrom": 2.009}, "Si": {"anions_around": 4.031, "median_bond_angstrom": 1.627}}, "largest_force_left_ev_angstrom": 0.024, "structure_from_learned_potential": {"lattice_angstrom": [[12.14, 0.0, 0.0], [0.0, 12.14, 0.0], [0.0, 0.0, 12.14]], "sites_fractional": [["O", 0.8828, 0.3228, 0.7756], ["O", 0.4183, 0.8862, 0.9918], ["O", 0.4368, 0.4498, 0.8484], ["Si", 0.8251, 0.9742, 0.3526], ["Si", 0.3697, 0.5451, 0.9196], ["O", 0.9053, 0.4687, 0.9387], ["O", 0.0005, 0.2045, 0.1638], ["Si", 0.393, 0.8056, 0.2824], ["Si", 0.8594, 0.4518, 0.0627], ["O", 0.2285, 0.2563, 0.2953], ["Mg", 0.7296, 0.8387, 0.5426], ["O", 0.3553, 0.9085, 0.2047], ["O", 0.0691, 0.4482, 0.8071], ["Si", 0.5332, 0.1419, 0.4215], ["Si", 0.5107, 0.9837, 0.6052], ["Si", 0.6609, 0.8774, 0.778], ["Si", 0.8397, 0.6992, 0.775], ["O", 0.7044, 0.2261, 0.6866], ["Si", 0.6487, 0.5368, 0.8083], ["O", 0.7272, 0.2228, 0.9025], ["O", 0.2984, 0.2918, 0.7962], ["O", 0.5109, 0.2879, 0.7418], ["Si", 0.0313, 0.6718, 0.634], ["Si", 0.2051, 0.6485, 0.4877], ["O", 0.1262, 0.6045, 0.1891], ["O", 0.8873, 0.103, 0.0488], ["O", 0.4073, 0.6756, 0.9108], ["Mg", 0.8542, 0.786, 0.2099], ["O", 0.5604, 0.8071, 0.8334], ["O", 0.451, 0.2525, 0.9566], ["O", 0.5567, 0.5821, 0.1515], ["O", 0.105, 0.5865, 0.5531], ["O", 0.6703, 0.6907, 0.5311], ["O", 0.4633, 0.7122, 0.5855], ["O", 0.9118, 0.0668, 0.2953], ["Si", 0.3642, 0.2151, 0.0586], ["Si", 0.6235, 0.5143, 0.0545], ["O", 0.5949, 0.5563, 0.9313], ["O", 0.7182, 0.7244, 0.1976], ["O", 0.0891, 0.6227, 0.9499], ["O", 0.5714, 0.758, 0.0434], ["Si", 0.7507, 0.2936, 0.7921], ["O", 0.1466, 0.7101, 0.381], ["O", 0.911, 0.6339, 0.6828], ["O", 0.4096, 0.2816, 0.1738], ["O", 0.5151, 0.7636, 0.2612], ["Si", 0.4875, 0.7791, 0.9432], ["Si", 0.4274, 0.9614, 0.1036], ["O", 0.2385, 0.2361, 0.0449], ["O", 0.3777, 0.8289, 0.4119], ["Si", 0.3902, 0.4749, 0.4659], ["O", 0.9536, 0.4818, 0.1509], ["O", 0.3385, 0.4099, 0.5658], ["O", 0.0084, 0.7784, 0.564], ["O", 0.3887, 0.0848, 0.0776], ["Mg", 0.6187, 0.2572, 0.0197], ["Si", 0.3752, 0.7996, 0.5434], ["O", 0.7683, 0.9788, 0.4699], ["Mg", 0.1594, 0.1919, 0.172], ["O", 0.9483, 0.6921, 0.0879], ["O", 0.5475, 0.9676, 0.1595], ["Si", 0.6391, 0.0533, 0.2052], ["O", 0.2547, 0.7455, 0.5653], ["O", 0.5246, 0.0198, 0.4773], ["O", 0.0, 0.2778, 0.9485], ["O", 0.3978, 0.9128, 0.6116], ["O", 0.1077, 0.664, 0.745], ["O", 0.9194, 0.7452, 0.8738], ["O", 0.8891, 0.8581, 0.3486], ["O", 0.5116, 0.5288, 0.4911], ["Si", 0.9672, 0.3779, 0.8625], ["Si", 0.355, 0.2784, 0.3038], ["Si", 0.992, 0.6033, 0.1857], ["Si", 0.5748, 0.2098, 0.6555], ["O", 0.0772, 0.8387, 0.9965], ["O", 0.6663, 0.1262, 0.097], ["Mg", 0.4397, 0.4508, 0.1615], ["Si", 0.5654, 0.6252, 0.5727], ["O", 0.7039, 0.9702, 0.8563], ["Mg", 0.7469, 0.0725, 0.9627], ["O", 0.8331, 0.3211, 0.0802], ["Si", 0.9304, 0.2331, 0.0533], ["O", 0.094, 0.0284, 0.1404], ["O", 0.3122, 0.706, 0.2408], ["O", 0.3529, 0.5067, 0.042], ["Mg", 0.2722, 0.4134, 0.7045], ["Si", 0.4192, 0.3152, 0.8357], ["O", 0.6884, 0.4104, 0.8052], ["Si", 0.1278, 0.5693, 0.8353], ["O", 0.6154, 0.9094, 0.6504], ["O", 0.7537, 0.5264, 0.0773], ["O", 0.1271, 0.822, 0.207], ["O", 0.5829, 0.5708, 0.698], ["O", 0.5798, 0.394, 0.0808], ["O", 0.7563, 0.6124, 0.824], ["O", 0.2574, 0.5383, 0.8337], ["Si", 0.007, 0.726, 0.9707], ["O", 0.607, 0.1323, 0.3102], ["O", 0.9359, 0.9198, 0.139], ["O", 0.3009, 0.574, 0.4364], ["Si", 0.0676, 0.8972, 0.1163], ["Si", 0.9566, 0.0621, 0.1688], ["Mg", 0.9867, 0.7561, 0.4106], ["O", 0.5166, 0.0913, 0.6817], ["O", 0.5697, 0.225, 0.5216], ["O", 0.4158, 0.1865, 0.3781], ["Si", 0.5955, 0.7141, 0.1675], ["O", 0.7359, 0.9726, 0.2481], ["O", 0.7671, 0.8031, 0.7277], ["O", 0.3977, 0.4051, 0.3437], ["O", 0.9409, 0.6572, 0.2919], ["Si", 0.1817, 0.7079, 0.2501]]}, "structure_after_r2scan": {"lattice_angstrom": [[12.752, -0.201, -0.038], [-0.201, 12.195, -0.092], [-0.038, -0.092, 11.456]], "sites_fractional": [["O", 0.8861, 0.3221, 0.7673], ["O", 0.4338, 0.875, 0.9802], ["O", 0.4176, 0.4463, 0.8347], ["Si", 0.8186, 0.9886, 0.3639], ["Si", 0.3672, 0.5416, 0.9194], ["O", 0.9029, 0.4661, 0.9437], ["O", 0.0058, 0.2069, 0.1755], ["Si", 0.391, 0.8003, 0.281], ["Si", 0.8575, 0.4522, 0.0749], ["O", 0.2293, 0.2489, 0.2953], ["Mg", 0.7245, 0.8425, 0.5225], ["O", 0.3719, 0.9091, 0.2043], ["O", 0.0663, 0.4468, 0.8126], ["Si", 0.5235, 0.1386, 0.4151], ["Si", 0.5152, 0.981, 0.609], ["Si", 0.6681, 0.8709, 0.7704], ["Si", 0.8398, 0.7019, 0.7615], ["O", 0.7073, 0.2255, 0.6757], ["Si", 0.6582, 0.5348, 0.7972], ["O", 0.7329, 0.2316, 0.9003], ["O", 0.3092, 0.273, 0.776], ["O", 0.5226, 0.2923, 0.7407], ["Si", 0.0342, 0.6757, 0.6351], ["Si", 0.2059, 0.6534, 0.4923], ["O", 0.1124, 0.6195, 0.1943], ["O", 0.886, 0.1071, 0.0575], ["O", 0.4156, 0.6662, 0.8992], ["Mg", 0.8431, 0.7888, 0.2234], ["O", 0.5749, 0.7935, 0.8256], ["O", 0.4507, 0.25, 0.9489], ["O", 0.567, 0.5708, 0.1591], ["O", 0.103, 0.5925, 0.5494], ["O", 0.6537, 0.6986, 0.5124], ["O", 0.4628, 0.7094, 0.5993], ["O", 0.915, 0.0701, 0.312], ["Si", 0.3692, 0.1992, 0.0509], ["Si", 0.6282, 0.5019, 0.0569], ["O", 0.6009, 0.5385, 0.9247], ["O", 0.7068, 0.7339, 0.217], ["O", 0.0772, 0.623, 0.9611], ["O", 0.5736, 0.7428, 0.0423], ["Si", 0.7588, 0.2977, 0.7822], ["O", 0.1531, 0.7291, 0.3905], ["O", 0.9124, 0.6379, 0.668], ["O", 0.4051, 0.2745, 0.1694], ["O", 0.5013, 0.7462, 0.2612], ["Si", 0.4976, 0.7672, 0.935], ["Si", 0.4436, 0.9537, 0.0965], ["O", 0.2483, 0.202, 0.0326], ["O", 0.3771, 0.8218, 0.4188], ["Si", 0.3782, 0.4836, 0.461], ["O", 0.9425, 0.4956, 0.1705], ["O", 0.3314, 0.4209, 0.568], ["O", 0.0277, 0.792, 0.5794], ["O", 0.4133, 0.0769, 0.0674], ["Mg", 0.6101, 0.2481, 0.0074], ["Si", 0.3788, 0.7947, 0.558], ["O", 0.7542, 0.0012, 0.4797], ["Mg", 0.1592, 0.1885, 0.1632], ["O", 0.9384, 0.6985, 0.0913], ["O", 0.56, 0.9541, 0.1528], ["Si", 0.641, 0.0506, 0.1982], ["O", 0.2638, 0.7387, 0.5844], ["O", 0.5147, 0.0177, 0.4736], ["O", 0.9963, 0.2806, 0.954], ["O", 0.4074, 0.9093, 0.6282], ["O", 0.1036, 0.6619, 0.7535], ["O", 0.918, 0.7471, 0.8662], ["O", 0.8667, 0.8661, 0.3761], ["O", 0.496, 0.5387, 0.4763], ["Si", 0.9645, 0.3782, 0.8639], ["Si", 0.3499, 0.2736, 0.3031], ["Si", 0.9849, 0.6185, 0.1975], ["Si", 0.5818, 0.2092, 0.654], ["O", 0.0677, 0.8414, 0.9931], ["O", 0.6646, 0.1232, 0.0854], ["Mg", 0.4485, 0.441, 0.166], ["Si", 0.5584, 0.6293, 0.5639], ["O", 0.7109, 0.964, 0.8549], ["Mg", 0.7542, 0.0788, 0.9556], ["O", 0.8417, 0.3217, 0.0994], ["Si", 0.9314, 0.2369, 0.0662], ["O", 0.0856, 0.034, 0.1401], ["O", 0.2993, 0.7161, 0.2285], ["O", 0.3623, 0.5049, 0.0496], ["Mg", 0.2718, 0.4091, 0.7145], ["Si", 0.4205, 0.3099, 0.8229], ["O", 0.7059, 0.4152, 0.7841], ["Si", 0.1243, 0.5674, 0.8453], ["O", 0.6167, 0.9073, 0.6426], ["O", 0.7522, 0.5171, 0.0828], ["O", 0.1242, 0.8364, 0.2132], ["O", 0.5888, 0.5654, 0.686], ["O", 0.5822, 0.3826, 0.0837], ["O", 0.7572, 0.6184, 0.8171], ["O", 0.2475, 0.537, 0.8477], ["Si", 0.9998, 0.7267, 0.9692], ["O", 0.5952, 0.1294, 0.3004], ["O", 0.9358, 0.9212, 0.1513], ["O", 0.2907, 0.5776, 0.4289], ["Si", 0.0596, 0.9026, 0.1183], ["Si", 0.9573, 0.0653, 0.1782], ["Mg", 0.9945, 0.7912, 0.4196], ["O", 0.5301, 0.09, 0.6897], ["O", 0.5666, 0.2247, 0.5151], ["O", 0.4109, 0.1836, 0.3773], ["Si", 0.5931, 0.7056, 0.1755], ["O", 0.7419, 0.9872, 0.2456], ["O", 0.7697, 0.8028, 0.7117], ["O", 0.3883, 0.404, 0.3389], ["O", 0.9415, 0.6807, 0.3077], ["Si", 0.1771, 0.7222, 0.2514]]}, "run_times": ["r²SCAN and HSE06 on the channel's crystal in our DFT code (8 atoms): 40 s on 16 vCPUs (AMD EPYC).", "melt, quench and vibrations of the glass with PET-MAD, 6 runs (112 atoms): 4,597 to 8,632 s each on 4 vCPUs (AMD EPYC).", "r²SCAN relaxation of the glass in our DFT code, 6 runs (112 atoms): 106 to 1,488 s each on 16 vCPUs (AMD EPYC, Intel Xeon).", "levels of the glass in our DFT code, once with HSE06 and twice with dielectric-dependent PBE0, 6 runs (112 atoms): 199 to 477 s each on 16 vCPUs (AMD EPYC, Intel Xeon).", "melt and quench of the insulator on the channel with PET-MAD, 10 runs (244 atoms): 1,240 to 1,732 s each on 16 vCPUs (AMD EPYC).", "r²SCAN relaxation of the stack in our DFT code, 10 runs (244 atoms): 248 to 652 s each on 16 vCPUs (AMD EPYC, Intel Xeon)."]}